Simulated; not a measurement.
{"formula": "BaEr2ZnO5", "space_group": "Pnma", "property": "band gap under pressure", "method": {"name": "r²SCAN, from cells of slightly less and more volume with the shape and atoms relaxed, at 0 K", "program": "our DFT code", "known_error": "In our tests of r²SCAN on nine mostly stiff crystals without moments, the gap's dE/d ln V was on average 1.0 eV from the measured one and its dE/dP 7 meV per GPa, though a soft crystal's error per GPa can be many times that; none of those tests used our PAW files with 4f in the core."}, "notes": ["The remaining notes are on the crystal's structure and ground state.", "Er is calculated as trivalent, with its 4f electrons held in the core, so their moment and levels are left out. Its PAW file is pslibrary's, regenerated with an added f projector that was set by agreement with VASP.", "The gap in r²SCAN is usually too narrow, but the 4f levels that are left out, above all Pr's and Tb's, can really lie inside a wide gap, and make the real one narrower still."], "caution": "Some of these results are doubtful; see the notes after them.", "structure": {"cell": {"a": 12.22, "b": 5.662, "c": 7}, "sites": [["Ba", "4c", 0.1007, 0.25, 0.0776], ["Er", "4c", 0.2079, 0.25, 0.6207], ["Er", "4c", 0.4255, 0.25, 0.9008], ["Zn", "4c", 0.3492, 0.25, 0.309], ["O", "4c", 0.3984, 0.25, 0.5771], ["O", "8d", 0.0658, 0.5014, 0.6645], ["O", "8d", 0.2247, 0.0002, 0.3605]], "relaxed_in": "r²SCAN", "starting_structure": "a measured one from the Crystallography Open Database"}, "values": {"gap_slope_with_pressure_meV_per_GPa": null, "gap_slope_with_log_volume_eV": null, "least_direct_gap_slope_with_log_volume_eV": null, "hydrostatic_bulk_modulus_GPa": 145}, "ground_state": {"method": "r²SCAN", "program": "our DFT code", "energy_above_hull_meV_per_atom": 1, "band_gap_eV": 3.66, "magnetic_order_without_4f_moments": "none"}, "notes_on_the_results": {"notes": ["With 2% less and more volume (steps of 0.02 in ln V), and the shape and atoms relaxed, the pressure changes by +3.03 and −2.78 GPa, which is a bulk modulus of 145 GPa. Each 1% of volume changes a by 0.31%, b by 0.29% and c by 0.40%.", "The r²SCAN gap changes by +6 meV when squeezed and by −18 meV when stretched. Those make no single slope. The squeezed side alone gives a dE/d ln V of −0.28 eV and the stretched side −0.90, and neither counts as a result.", "The least direct gap changes by +6 meV when squeezed and by −18 meV when stretched. Those make no single slope. The squeezed side alone gives a dE/d ln V of −0.28 eV and the stretched side −0.90, and neither counts as a result."]}, "run_times": {"this_property": ["Our DFT code, r²SCAN relaxation in a fixed cell, 6 runs (36 atoms, 80 k-points): from 25 s (3 steps) to 1.9 min (4 steps) on 16 vCPUs, summing to 5.5 min.", "Our DFT code, r²SCAN single point with band energies, 3 runs (36 atoms, 24 k-points): from 11 s (bands at 28 k-points) to 21 s (bands at 25 k-points) on 16 vCPUs (AMD EPYC), summing to 43 s.", "Together these used 99 vCPU-minutes."]}}